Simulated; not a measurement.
{"formula": "BaSeF6", "space_group": "R-3m", "property": "Seebeck coefficient against doping and temperature", "of": {"carriers": "holes"}, "method": {"name": "Boltzmann equation at a constant relaxation time, on r²SCAN's bands with spin–orbit coupling", "program": "The DFT code and BoltzTraP2 26.3.1", "known_error": "In our only tests with gaps over 1 eV in r²SCAN, on three oxides and TiCoSb, whose gaps reach 2.2 eV, it fell short of all 14 measured coefficients, typically by a third."}, "notes": ["BoltzTraP2 interpolated the bands from 147 k-points that symmetry leaves distinct, and misses further points near the edges by about 1 meV.", "Each mass is that of one parabolic band with as many holes and the same conductivity or Seebeck coefficient.", "The values without an axis are for grains of all orientations side by side.", "While one sign of carrier conducts, the coefficient depends on how the relaxation time changes with energy, and not on its length. The second set of values has scattering in proportion to the density of states, which in doped crystals missed measurements by more, nearly always falling short, and sometimes had the wrong sign.", "Doping only moves the Fermi level in the static crystal's bands, which is crude at 10²¹ per cm³. Phonon drag and polarons are left out, and whether the crystal can be so doped or so heated isn't calculated.", "The remaining notes are on the crystal's structure and ground state.", "The gap of a halide in r²SCAN is typically 25 to 35% too narrow, by our tests."], "caution": "Some of these results are doubtful; see the notes after them.", "values": {"net_doping_per_cm3": [1e+18, 1e+19, 1e+20, 1e+21], "seebeck_coefficient_microvolt_per_K": {"300 K": [681, 483, 289, 120], "600 K": [767, 568, 371, 180], "900 K": [801, 603, 405, 208]}, "seebeck_coefficient_with_scattering_by_density_of_states_microvolt_per_K": {"300 K": [617, 419, 227, 71], "600 K": [712, 513, 317, 134], "900 K": [765, 567, 370, 180]}, "seebeck_coefficient_by_axis_microvolt_per_K": {"a": {"300 K": [691, 493, 298, 128], "600 K": [773, 575, 377, 184], "900 K": [806, 607, 409, 210]}, "c": {"300 K": [674, 476, 282, 114], "600 K": [761, 563, 366, 176], "900 K": [798, 600, 401, 205]}}, "conductivity_over_relaxation_time_1e18_per_ohm_m_s": {"300 K": [0.012, 0.12, 1.2, 11], "600 K": [0.01, 0.1, 1.0, 9.5], "900 K": [0.0085, 0.085, 0.84, 7.9]}, "conductivity_over_relaxation_time_by_axis_1e18_per_ohm_m_s": {"a": {"300 K": [0.0077, 0.077, 0.77, 7.6], "600 K": [0.0069, 0.069, 0.69, 6.6], "900 K": [0.0059, 0.059, 0.58, 5.5]}, "c": {"300 K": [0.021, 0.21, 2.1, 18], "600 K": [0.017, 0.17, 1.7, 15], "900 K": [0.014, 0.14, 1.4, 13]}}, "fermi_level_below_the_valence_band_top_eV": {"300 K": [-0.14, -0.08, -0.02, 0.07], "600 K": [-0.34, -0.22, -0.1, 0.04], "900 K": [-0.56, -0.38, -0.2, -0.01]}, "conductivity_mass_in_electron_masses": {"300 K": [2.3, 2.3, 2.3, 2.5], "600 K": [2.7, 2.7, 2.8, 3.0], "900 K": [3.3, 3.3, 3.4, 3.6]}, "seebeck_mass_in_electron_masses": {"300 K": [4.3, 4.3, 4.3, 4.5], "600 K": [4.1, 4.1, 4.1, 4.0], "900 K": [3.6, 3.6, 3.6, 3.4]}, "highest_power_factor_over_relaxation_time_1e10_W_per_m_K2_s": {"300 K": 16, "600 K": 31, "900 K": 34}, "doping_at_that_power_factor_per_cm3": {"300 K": 8e+20, "600 K": 1e+21, "900 K": 1e+21}, "seebeck_coefficient_at_that_power_factor_microvolt_per_K": {"300 K": 137, "600 K": 180, "900 K": 208}, "gap_of_these_bands_eV": 4.38}, "structure": {"cell": {"a": 7.506, "c": 7.316}, "sites": [["Ba", "3a", 0, 0, 0], ["Se", "3b", 0, 0, 0.5], ["F", "18h", 0.1176, 0.8824, 0.6639]], "relaxed_in": "r²SCAN", "starting_structure": "a calculated one from the Alexandria database"}, "ground_state": {"method": "r²SCAN", "program": "dft", "energy_above_hull_meV_per_atom": 44, "magnetic_order": "none"}, "notes_on_the_results": {"notes": ["The bands have a gap of 4.38 eV, against a gap of 4.46 eV without spin–orbit coupling.", "Within 0.3 eV of their top, the valence bands have maxima at a point near k = (0.01, 0, 0.81) (2 valleys). Here k is in the reciprocal axes of the conventional cell. Valleys with a barrier of under 15 meV between them count as one.", "The highest power factor is sought among the dopings of 10¹⁷ to 10²¹ per cm³ that give the coefficient the carriers' own sign, and leave the Fermi level within 0.5 eV of the gap. At 600 and 900 K it is still rising at one of those limits."]}, "run_times": {"this_property": ["r²SCAN+SOC single point with band energies, 2 runs (8 atoms, 100 k-points): 12 s (bands at 40 k-points) and 17 s (bands at 135 k-points) on 16 vCPUs (AMD EPYC).", "BoltzTraP2, band interpolation and Boltzmann transport (8 atoms, 4 bands, 147 irreducible k-points): 5 s on 4 vCPUs (AMD EPYC).", "BoltzTraP2, band interpolation and search for valleys (8 atoms, 4 bands, 147 irreducible k-points): 3 s on 4 vCPUs (AMD EPYC).", "Together these used 8.3 vCPU-minutes."]}}